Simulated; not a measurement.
{"formula": "SrAgGa", "space_group": "P-6m2", "property": "surface energy and work function", "of": {"face": "(0 0 0 1)", "terminations": ["Sr, with AgGa at 2.08 Å beneath it as cut", "AgGa, with Sr at 2.08 Å beneath it as cut"]}, "method": {"name": "r²SCAN on a slab", "program": "dft", "known_error": "In our r²SCAN tests, work functions were 0.2 eV too low on average and up to 0.7 (37 faces of 16 crystals), and five elements' mean surface energies within 21% of measurement; compounds' are untested."}, "notes": ["The surface stress is rough: in our test on one face of a metal, it went from 0.8 to 1.9 N/m with the mesh and the thickness.", "The cut breaks 16.2 Sr–Ag (3.39 Å) and 16.2 Sr–Ga (3.39 Å) bonds per nm², for the two new faces together.", "The slab's two sides differ, so its energy and stress are their means, and any pair of numbers is in the order of the terminations.", "The slab is bare and stoichiometric. A learned potential (PET-OMat) chose its cut and starting positions, from which r²SCAN relaxed it, with its middle held. A reconstruction may have been missed, and no other thickness was tried."], "structure": {"cell": {"a": 4.631, "c": 4.16}, "sites": [["Sr", "1a", 0, 0, 0], ["Ag", "1d", "1/3", "2/3", 0.5], ["Ga", "1f", "2/3", "1/3", 0.5]], "relaxed_in": "r²SCAN", "starting_structure": "a calculated one from the Alexandria database", "slab": {"atoms": 12, "thickness_A": 16.6, "surface_cell": {"a": 4.63, "b": 4.63, "gamma": 120.0}}}, "values": {"mean_surface_energy_J_per_m2": 0.78, "work_function_eV": [2.43, 4.23], "mean_tensile_surface_stress_averaged_over_directions_N_per_m": 0.3, "outer_atoms_move_out_from_slab_middle_A": [{"Sr": -0.14}, {"Ag": -0.08, "Ga": -0.14}]}, "ground_state": {"method": "r²SCAN", "program": "dft", "energy_above_hull_meV_per_atom": 59, "magnetic_order": "none"}, "notes_on_the_results": {"notes": ["Another cut of this face gives 0.84 J/m².", "The remaining notes are on the crystal's structure and ground state.", "Another structure of this formula, one from Alexandria in space group C2/m, lies 16 meV per atom below the crystal."]}, "run_times": {"this_property": ["The learned potential PET-OMat, first guess at the structure, which DFT may not use (3 atoms): 8 s on 4 vCPUs (Intel Xeon).", "The learned potential PET-OMat, screening and relaxations of candidate slabs, 4 runs (at most 112 atoms): from 25 s (1 face) to 3.6 min (12 faces) on 16 vCPUs, summing to 6.2 min.", "r²SCAN relaxation in a fixed cell, 6 runs (cell with vacuum): from 9 s (12 atoms, 64 k-points, 4 steps) to 1.8 min (60 atoms, 18 k-points, 5 steps) on 16 vCPUs, summing to 7.0 min.", "r²SCAN single point, 7 runs: from 15 s (12 atoms, 156 k-points, cell with vacuum) to 2.2 min (60 atoms, 36 k-points, cell with vacuum) on 16 vCPUs, summing to 5.8 min.", "r²SCAN single point, 5 runs: from 19 s (3 atoms, 2,304 k-points) to 1.8 min (6 atoms, 1,428 k-points) on 4 vCPUs (Intel Xeon), summing to 5.8 min.", "Together these used 5.4 vCPU-hours.", "These runs were for 6 cuts of its faces together."]}}